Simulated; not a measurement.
{"formula": "Ca7InN4", "space_group": "Pbam", "property": "relaxed structure and formation energy", "method": {"name": "r²SCAN", "program": "dft", "known_error": "On compounds other than oxides and halides in our tests, it missed measured formation enthalpies by 0.06 eV per atom and volumes by 1.6% on average. Its competing phases and elements may have used any of our builds. Put on one zero, their energies agreed within 0.13 meV per atom in nine of ten, but about one magnetic run in fifty ended in another state."}, "notes": ["The hull is built from a list of measured and predicted phases of these elements, in the same method. Most of those were relaxed by a learned potential and then loosely by DFT, which in a few left the potential's cell as it was.", "A label such as Ca1 counts that element's sites, in the structure's order.", "The formation energy is relative to fcc Ca, tetragonal In and N₂ molecules."], "caution": "Some of these results are doubtful; see the notes after them.", "structure": {"cell": {"a": 11.601, "b": 12.006, "c": 3.603}, "sites": [["Ca", "2a", 0, 0, 0], ["Ca", "4g", 0.2354, 0.1717, 0], ["Ca", "4h", 0.0212, 0.7667, 0.5], ["Ca", "4h", 0.2325, 0.929, 0.5], ["In", "2c", 0, 0.5, 0], ["N", "4g", 0.1411, 0.8322, 0], ["N", "4h", 0.13, 0.1019, 0.5]], "relaxed_in": "r²SCAN", "before_relaxation": {"source": "a calculated one from the Materials Project", "space_group": "P2_12_12", "cell": {"a": 11.761, "b": 12.179, "c": 3.586}, "sites": [["Ca", "2a", 0, 0, 0.0003], ["Ca", "4c", 0.0198, 0.7689, 0.503], ["Ca", "4c", 0.2298, 0.9286, 0.4982], ["Ca", "4c", 0.2359, 0.1717, 0.0002], ["In", "2b", 0, 0.5, 0.1016], ["N", "4c", 0.13, 0.1008, 0.5004], ["N", "4c", 0.1396, 0.8315, 0.0001]]}}, "values": {"formation_energy_eV_per_atom": -0.905, "energy_above_hull_meV_per_atom": 9, "cohesive_energy_eV_per_atom": 3.92, "band_gap_eV": 0.0, "states_at_fermi_level_per_eV_per_atom": 0.11, "unenhanced_sommerfeld_coefficient_mJ_per_K2_per_mol_of_atoms": 0.26, "density_g_per_cm3": 2.99, "volume_Å3_per_atom": 20.91, "magnetic_order": "antiferromagnetic", "kind_of_order_is_decided_in_this_method": true, "net_moment_μB_per_formula_unit": 0.0, "dimensions_of_bonding": 3, "is_polar": false, "nearest_neighbours_Å": {"Ca–N": 2.33, "In–In": 3.6}, "neighbours": {"Ca1": "6 N (2 at 2.60 and 4 at 2.65 Å) [CaN₆ octahedron, angles 86 to 94°]", "Ca2": "3 N (2 at 2.33 and 1 at 2.40 Å), 11 Ca at 3.42 to 3.60 Å and 1 In at 3.70 Å", "Ca3 and Ca4": "3 N at 2.36 to 2.41 Å, 9 Ca at 3.13 to 3.60 Å and 2 In at 3.68 to 3.69 Å", "In": "2 In at 3.60 Å and 10 Ca (4 at 3.68, 4 at 3.69 and 2 at 3.70 Å) [cuboctahedron]", "N1 and N2": "6 Ca at 2.33 to 2.65 Å [NCa₆ octahedron, uneven bonds, angles 81 to 101°]"}, "lowest_mixture_of_other_formulas": [{"formula": "Ca3N2", "space_group": "Ia-3", "share_of_atoms": 0.648, "formation_energy_eV_per_atom": -0.953, "structure_is_from": "the Materials Project"}, {"formula": "Ca19In8N7", "space_group": "Fm-3m", "share_of_atoms": 0.315, "formation_energy_eV_per_atom": -0.843, "structure_is_from": "the Materials Project"}, {"formula": "Ca2InN", "space_group": "Cmcm", "share_of_atoms": 0.037, "formation_energy_eV_per_atom": -0.838, "structure_is_from": "the Materials Project"}], "energy_above_that_mixture_meV_per_atom": 9}, "notes_on_the_results": {"notes": ["DFT reaches this structure both by itself and after a learned potential has taken the relaxation's first steps. No distortion of lower symmetry was looked for, except any that an order of spins or orbitals brings, so the crystal may be unstable against one.", "The states at the Fermi level are averaged over about 0.1 eV. Its bands overlap so little that this average may be what gives it most of them, so they and the Sommerfeld coefficient are only rough.", "The crystal's relaxation began in space group P2_12_12 with 24 atoms in the primitive cell, and ended within 0.03 Å of the higher symmetry of space group Pbam.", "Through its 6 N, Ca1 shares edges with 12 Ca, and corners with 6 Ca (Ca–N–Ca 172 to 178°). Through its 3 N, Ca2 shares an edge with 1 Ca, and corners with 13 Ca (Ca–N–Ca 93 to 178°). Through their 3 N, Ca3 and Ca4 each share edges with 3 Ca, and corners with 9 Ca (Ca–N–Ca 93 to 168°). That count leaves out In.", "No other structure of this formula was found to lie lower.", "Only some starts reach its moments, and DFT often gives such a metal moments that the real one lacks, so this one's may not be real.", "It has no gap, as the valence and conduction bands overlap, by at least 0.05 eV.", "Its bands, in r²SCAN, touch or overlap only slightly, and that functional can close a real gap."]}, "run_times": {"relaxation_and_ground_state": ["The learned potential PET-MAD, first guess at the structure, which DFT may not use (24 atoms): 18 s on 4 vCPUs (AMD EPYC).", "r²SCAN single point, 3 runs (spin-polarised): from 11 s (24 atoms, 16 k-points) to 1.8 min (96 atoms, 3×3×3 k-mesh, light settings) on 16 vCPUs (AMD EPYC), summing to 2.4 min.", "r²SCAN single point, 11 runs (light settings): from 28 s (24 atoms, 80 k-points) to 4.2 min (24 atoms, 90 k-points, spin-polarised) on 4 vCPUs, summing to 21 min.", "r²SCAN relaxation, 4 runs (24 atoms): from 38 s (32 k-points, 4 steps) to 1.7 min (180 k-points, 4 steps) on 4 vCPUs, summing to 4.3 min.", "r²SCAN relaxation, 3 runs: from 36 s (24 atoms, 108 k-points, 5 steps) to 99 s (48 atoms, 24 k-points, spin-polarised, 6 steps) on 16 vCPUs (AMD EPYC), summing to 3.5 min.", "r²SCAN relaxation, 2 runs (48 atoms, 54 k-points, spin-polarised, 5 steps): 7 s each on one H100 GPU.", "r²SCAN single point with band energies, 2 runs (48 atoms, 90 k-points, spin-polarised): 2.3 min (bands at 69 k-points) and 2.7 min (bands at 32 k-points) on 16 vCPUs (AMD EPYC).", "r²SCAN single point with band energies (48 atoms, 90 k-points, bands at 29 k-points, spin-polarised): 8 s on one H100 GPU.", "Together these used 4.6 vCPU-hours and 22 s of an H100."]}}